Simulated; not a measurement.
{"formula": "Zn5Al2", "space_group": "P4/mbm", "property": "optical response and colour of a metal", "method": {"name": "r²SCAN", "program": "dft", "known_error": "In our tests on 21 metals, its reflectance near 633 nm missed the measured one by 4 percentage points in the median, but by 19 to 28 in copper, TiN and AuAl₂, and in an earlier test by 38 in VN."}, "notes": ["The spectrum is that of independent particles, without local fields or spin–orbit coupling. The free electrons' damping isn't calculated, but taken as 0.1 eV. The transitions between bands are smeared by 0.1 eV, and their lifetimes, which would smooth peaks and dips, are left out.", "A reflectance is a flat surface's at normal incidence, and the colour is that of its mirror reflection in daylight. They and ε are means over polarisations. The film is free-standing and has that mean ε, and the sunlight is AM1.5G. The sphere is far smaller than the wavelength, and a value for a range is a mean over photon energy.", "The lowest plasmon is taken as the first energy at which ε₁ rises through zero with an ε₂ under 2, or under 5 if that zero is sharp. The strongest peak of energy loss can lie far higher. Over 8 eV ε₁ often grazes zero, so the plasmon can be many eV wide, and another zero could have counted. Its energy hasn't been tested against measurement."], "structure": {"cell": {"a": 8.543, "c": 3.043}, "sites": [["Zn", "2c", 0, 0.5, 0.5], ["Zn", "8j", 0.0599, 0.2036, 0.5], ["Al", "4g", 0.1804, 0.6804, 0]], "relaxed_in": "r²SCAN", "starting_structure": "a calculated one from the Alexandria database"}, "values": {"unscreened_plasma_energy_of_free_electrons_eV": 7.72, "least_unscreened_plasma_energy_over_polarisations_eV": 6.35, "polarisation_of_plasmon_and_onset": "along c", "lowest_plasmon_eV": 13.14, "interband_onset_eV": null, "reflectance_percent": {"450 nm": 84, "550 nm": 84, "633 nm": 85, "650 nm": 85}, "permittivity_at_633_nm": {"ε1": -39, "ε2": 26}, "interband_ε2": {"0.5 eV": 154, "0.75 eV": 89, "1 eV": 66, "1.25 eV": 52, "1.5 eV": 52, "2 eV": 24, "3 eV": 9.3, "5 eV": 1.9}, "plasmonic_quality_−ε1/ε2_at_633_nm": 1.5, "colour_CIELAB": {"L*": 94, "a*": 0, "b*": 0, "C*": 1}, "sunlight_absorbed_by_an_opaque_piece_percent": 15, "daylight_through_a_10_nm_film_percent": 11, "width_of_hyperbolic_range_eV": 0.0, "absorption_of_a_small_sphere_in_water_um2_per_um3": {"400 to 700 nm": 5.0, "700 to 1350 nm": 1.4}, "mean_interband_ε2_from_800_to_2500_nm": 75}, "ground_state": {"method": "r²SCAN", "program": "dft", "energy_above_hull_meV_per_atom": 83, "magnetic_order": "none"}, "notes_on_the_results": {"notes": ["The free electrons' plasma energy is 7.72 eV (6.3 across c and 9.9 along c). The plasmon is given for light polarised along c, where the crystal conducts best. With the transitions between bands, the lowest plasmon lies at 13.14 eV, where that polarisation's ε₁ rises through zero and ε₂, with the free electrons' part, is 0.49.", "For light polarised along c, the ε₂ of the transitions between bands is already over 1 at 0.3 eV, the lowest energy that is looked at, so no onset is given. A clear window, in which it stays under 1 just above the plasmon, is looked for only where the plasmon lies under 5 eV.", "At 633 nm, depending on the polarisation, it reflects 82% across c and 91% along c, a contrast of 8 points by the unrounded values.", "The absorption of a small sphere of it in water has no strong, clear peak between 0.5 and 5 eV, but rises to 66 μm² per μm³ by 5 eV. The sphere's plasmon needs ε₁ near −3.5 and a small ε₂."]}, "run_times": {"this_property": ["r²SCAN single point with independent-particle optics (14 atoms, 252 k-points, 63-point k-mesh for the optics, 137 bands, k·p interpolation between the k-points): 78 s on 4 vCPUs (AMD EPYC)."]}}